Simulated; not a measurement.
{"material": "amorphous SiO₂/largely crystalline HfO₂ with an oxide layer of 75% Ga and 25% Mo", "family": "dipole layers between amorphous silica and largely crystalline hafnia", "design": {"dopant": "Mo", "codopant": "Ga", "share": 75}, "added_cations_1e14_per_cm2": {"Ga": 5.44, "Mo": 1.81}, "method": "Learned potentials made this structure. NEP89 quenched the two films, and PET-MAD relaxed them, and then, with every mass set to 25 u, melted the middle of the stack at 5000 K, held it at 3200 K for 4.5 ps, cooled it to 1400 K in 9 ps and then to 100 K, and relaxed it. r²SCAN at 500 eV (PAW, Γ point, dipole correction) then relaxed it for up to 12 steps, towards 0.12 eV/Å. Atoms tagged 0 stayed where the potentials put them, and those tagged 2 moved as one body. The undoped stacks' and crystalline oxides' values were calculated beforehand in the DFT code, with the same PAW files. A threshold shift is the vacuum step of a blank, which is the same stack with a layer of HfO₂, less this stack's.", "check_against_measurements": "This method missed its check: for six elements, differences between mean shifts were 0.32 V off, where 0.25 was allowed and predicting no change gives 0.44. That supports a large change's direction, and not its size. The other quantities are unchecked. No measured shift was compared for Ga. No measured shift was compared for Mo.", "limits": "There is no silicon channel, gate metal or fixed charge, and the layer was put at the interface by hand. The potentials have no explicit long-range electrostatics. PET-MAD's energies favour large dipoles more than r²SCAN's do, so it probably exaggerates differences between layers. The slab's free faces can set its gap. The melt's height is fixed by an assumed volume for each oxide, which the added thickness mostly repeats.", "note": "This is one small glass. Its step scatters from glass to glass by 0.6 to 1.2 V, depending on the layer, so only the mean of many is a prediction. A state's shares are as the DFT code divides it among the atoms, and another division would give other shares.", "zero_of_the_shifts": "The blank only adds HfO₂ to HfO₂, which should shift nothing, yet its vacuum step lies 0.26 ± 0.05 V from that of the stack with no layer, for an unknown cause. So the zero of these shifts is unsure by about that much, and those from the blank were mostly more negative than the measured ones.", "threshold_shift_of_all_cells_V": {"mean": 0.204, "standard_error": 0.068, "cells": 126, "mean_from_the_stack_with_no_layer": 0.467}, "r2SCAN": {"vacuum_step_hafnia_less_silica_eV": -1.845, "slab_gap_eV": 2.805, "highest_filled_state_shares": {"O": 0.95, "Si": 0.0, "Hf": 0.05, "Ga": 0.0, "Mo": 0.0}, "lowest_empty_state_shares": {"O": 0.36, "Si": 0.02, "Hf": 0.03, "Ga": 0.0, "Mo": 0.59}, "threshold_shift_V": 0.02, "largest_force_left_eV_per_angstrom": 0.117, "dopants": {"Ga": {"effective_coordination_number": 3.78, "oxygen_bond_angstrom": 1.841, "share_of_its_oxygens_on_Si": 0.5, "share_of_its_oxygens_on_Hf": 0.39}, "Mo": {"effective_coordination_number": 4.43, "oxygen_bond_angstrom": 1.835, "share_of_its_oxygens_on_Si": 0.3, "share_of_its_oxygens_on_Hf": 0.4}}, "Si_O_Si_bridges": 40, "oxygens_on_one_Si": 16, "O_O_bonds": 0}, "structure_from_the_learned_potentials": {"cell_angstrom": [10.5, 10.5, 29.0], "elements": "O Si O O O O O O Si Si O O O Si O O O Si O O Si O O O Si Si O Si Si Si Si O O O O O O Si Si O Si O Si O O O O O Si Si O O O Si O O O Si O O Si O Si O O Si Si O O O O O Hf O O O Hf O O O O O O O O O Hf O Hf O O O O O O O Hf O O O O O Hf O Hf O O O Hf O Hf Hf Hf O O O Hf O Hf Hf O O O Hf Hf O Hf O Hf O O Hf O O O Hf O Hf Hf Hf O Hf O O O O O O O Ga Mo Ga O Ga O O O Ga Mo O Ga O O O O Ga O", "tags": "11000011000111110101000110110001100010001001010111000100100101010110100021211122221122221212212211122111121222221212111121122122212211111212211111111111111111111111111", "positions_angstrom": [[0.783, 4.848, 11.357], [0.74, 1.243, 9.2], [7.84, 9.416, 5.59], [8.157, 5.403, 7.38], [1.144, 0.239, 5.837], [3.814, 4.537, 5.578], [5.564, 9.712, 10.662], [7.082, 0.791, 9.41], [5.002, 1.686, 6.112], [2.759, 5.348, 6.54], [5.724, 2.92, 5.367], [5.067, 4.16, 12.331], [0.545, 9.921, 15.486], [10.32, 3.2, 16.642], [8.981, 3.856, 12.101], [7.618, 10.4, 12.257], [7.448, 3.324, 8.888], [9.683, 5.017, 11.259], [1.737, 1.59, 7.959], [5.138, 9.469, 13.177], [8.158, 5.497, 5.752], [0.932, 2.723, 5.639], [3.029, 6.828, 5.959], [9.188, 5.113, 9.715], [9.007, 10.388, 13.177], [9.995, 9.21, 8.643], [9.924, 8.591, 10.114], [1.497, 3.424, 11.021], [6.322, 9.556, 6.156], [4.019, 7.942, 6.574], [8.679, 4.283, 8.43], [5.078, 5.354, 9.961], [9.217, 6.52, 11.765], [1.177, 5.092, 6.439], [6.14, 9.698, 7.774], [0.122, 8.522, 5.594], [1.476, 2.373, 12.253], [4.744, 5.787, 8.436], [5.435, 4.437, 5.821], [9.903, 0.354, 8.692], [5.319, 3.47, 13.789], [5.652, 0.36, 5.496], [0.051, 3.935, 6.217], [6.897, 2.85, 16.693], [9.838, 3.474, 7.612], [5.331, 2.68, 10.158], [8.956, 8.503, 7.63], [1.514, 0.448, 10.417], [1.394, 0.749, 12.033], [6.327, 2.164, 8.988], [4.578, 7.365, 8.011], [5.369, 8.294, 5.742], [9.338, 4.465, 5.263], [6.321, 9.41, 12.067], [8.583, 6.984, 5.352], [2.973, 9.179, 6.484], [0.534, 2.729, 9.881], [1.333, 9.26, 6.441], [5.412, 1.902, 7.658], [3.024, 3.766, 10.638], [9.041, 8.372, 6.008], [9.654, 4.065, 15.335], [1.845, 1.586, 6.339], [7.25, 8.329, 9.45], [5.596, 4.886, 7.383], [4.617, 3.987, 10.784], [6.518, 9.752, 9.32], [3.397, 1.702, 5.93], [10.402, 0.24, 12.432], [3.217, 5.222, 8.123], [0.969, 8.95, 7.997], [6.674, 5.241, 5.122], [6.438, 7.772, 23.451], [8.349, 9.584, 16.408], [10.394, 6.033, 23.825], [1.156, 8.452, 17.725], [7.952, 9.453, 18.585], [1.268, 2.583, 19.814], [2.336, 9.53, 23.872], [5.141, 9.521, 23.821], [2.655, 4.274, 22.048], [10.435, 4.285, 21.861], [3.995, 9.551, 20.171], [4.003, 2.616, 20.067], [2.337, 6.024, 23.866], [7.911, 0.775, 22.06], [6.437, 0.773, 23.448], [7.583, 9.526, 23.878], [0.466, 4.491, 19.72], [10.442, 0.776, 21.864], [5.787, 0.482, 15.109], [10.387, 2.537, 23.815], [2.661, 0.774, 22.056], [4.305, 2.156, 13.844], [5.192, 7.766, 21.863], [7.913, 7.779, 22.067], [2.778, 9.61, 18.5], [6.871, 2.936, 13.966], [9.868, 10.24, 18.132], [5.184, 4.271, 21.855], [2.331, 2.529, 23.867], [1.635, 0.754, 18.236], [5.385, 0.794, 19.714], [9.214, 9.514, 20.289], [2.674, 2.478, 18.315], [10.443, 7.79, 21.872], [5.042, 4.508, 14.983], [7.907, 4.28, 22.055], [3.775, 6.024, 22.338], [7.578, 2.526, 23.866], [9.025, 6.029, 22.351], [1.187, 4.278, 23.444], [5.303, 7.829, 19.76], [5.19, 0.768, 21.86], [1.409, 9.508, 20.064], [5.14, 6.017, 23.817], [7.882, 6.242, 18.721], [9.238, 7.729, 18.273], [0.152, 7.933, 19.736], [7.509, 1.067, 15.854], [5.136, 2.524, 23.814], [2.153, 4.481, 18.474], [4.085, 5.944, 20.238], [1.193, 7.779, 23.455], [1.188, 0.778, 23.449], [6.476, 9.588, 20.014], [3.776, 9.525, 22.343], [7.583, 6.022, 23.876], [9.021, 2.53, 22.341], [9.277, 2.262, 20.083], [10.393, 9.537, 23.835], [3.771, 2.525, 22.337], [3.751, 7.708, 18.306], [6.682, 7.855, 18.248], [6.514, 2.405, 19.963], [8.03, 2.56, 18.529], [7.077, 0.723, 18.078], [6.433, 4.274, 23.443], [0.224, 0.721, 19.735], [9.029, 9.53, 22.355], [2.662, 7.777, 22.06], [5.528, 4.271, 19.826], [1.383, 6.362, 19.748], [6.502, 6.194, 20.157], [8.119, 5.774, 14.138], [7.355, 4.336, 18.898], [9.135, 8.865, 13.746], [1.364, 2.858, 16.653], [9.886, 4.186, 17.964], [8.435, 7.714, 10.574], [10.192, 8.966, 16.554], [5.965, 4.433, 16.539], [2.664, 0.186, 12.897], [8.387, 3.896, 13.772], [9.29, 1.966, 16.904], [3.315, 10.261, 15.477], [4.096, 0.767, 18.157], [3.007, 6.055, 18.744], [4.182, 0.303, 14.136], [7.436, 5.684, 16.765], [8.961, 5.796, 15.788], [10.026, 7.258, 15.788], [8.761, 0.996, 14.323], [9.393, 5.989, 20.168], [4.764, 4.553, 17.952], [8.369, 7.333, 13.281], [7.048, 7.91, 12.09]]}, "structure_after_r2SCAN": {"cell_angstrom": [10.5, 10.5, 29.0], "elements": "O Si O O O O O O Si Si O O O Si O O O Si O O Si O O O Si Si O Si Si Si Si O O O O O O Si Si O Si O Si O O O O O Si Si O O O Si O O O Si O O Si O Si O O Si Si O O O O O Hf O O O Hf O O O O O O O O O Hf O Hf O O O O O O O Hf O O O O O Hf O Hf O O O Hf O Hf Hf Hf O O O Hf O Hf Hf O O O Hf Hf O Hf O Hf O O Hf O O O Hf O Hf Hf Hf O Hf O O O O O O O Ga Mo Ga O Ga O O O Ga Mo O Ga O O O O Ga O", "tags": "11000011000111110101000110110001100010001001010111000100100101010110100021211122221122221212212211122111121222221212111121122122212211111212211111111111111111111111111", "positions_angstrom": [[0.629, 4.783, 11.482], [0.713, 1.256, 9.19], [7.84, 9.416, 5.59], [8.157, 5.403, 7.38], [1.144, 0.239, 5.837], [3.814, 4.537, 5.578], [5.441, 9.673, 10.596], [7.009, 0.838, 9.47], [5.002, 1.686, 6.112], [2.759, 5.348, 6.54], [5.724, 2.92, 5.367], [4.926, 4.126, 12.367], [-0.063, 9.789, 15.821], [9.592, 3.24, 16.915], [8.764, 3.886, 12.21], [7.401, 10.371, 12.297], [7.448, 3.324, 8.888], [9.537, 4.994, 11.345], [1.737, 1.59, 7.959], [4.923, 9.37, 13.107], [8.158, 5.497, 5.752], [0.932, 2.723, 5.639], [3.029, 6.828, 5.959], [9.135, 5.072, 9.771], [8.764, 10.361, 13.252], [9.995, 9.21, 8.643], [9.982, 8.55, 10.108], [1.391, 3.407, 11.075], [6.322, 9.556, 6.156], [4.019, 7.942, 6.574], [8.679, 4.283, 8.43], [5.012, 5.368, 9.983], [9.102, 6.509, 11.867], [1.177, 5.092, 6.439], [6.14, 9.698, 7.774], [0.122, 8.522, 5.594], [1.318, 2.324, 12.279], [4.744, 5.787, 8.436], [5.435, 4.437, 5.821], [9.903, 0.354, 8.692], [4.985, 3.352, 13.807], [5.652, 0.36, 5.496], [0.051, 3.935, 6.217], [6.294, 2.737, 16.799], [9.838, 3.474, 7.612], [5.252, 2.736, 10.131], [8.956, 8.503, 7.63], [1.366, 0.425, 10.446], [1.159, 0.71, 12.047], [6.286, 2.207, 8.999], [4.578, 7.365, 8.011], [5.369, 8.294, 5.742], [9.338, 4.465, 5.263], [6.141, 9.348, 12.027], [8.583, 6.984, 5.352], [2.973, 9.179, 6.484], [0.495, 2.736, 9.873], [1.333, 9.26, 6.441], [5.412, 1.902, 7.658], [2.913, 3.781, 10.696], [9.041, 8.372, 6.008], [8.967, 4.039, 15.563], [1.845, 1.586, 6.339], [7.357, 8.487, 9.521], [5.596, 4.886, 7.383], [4.513, 4.007, 10.798], [6.484, 9.801, 9.327], [3.397, 1.702, 5.93], [10.158, 0.251, 12.5], [3.217, 5.222, 8.123], [0.969, 8.95, 7.997], [6.674, 5.241, 5.122], [5.55, 7.746, 23.681], [7.671, 9.607, 16.571], [9.506, 6.007, 24.054], [0.346, 8.342, 18.046], [7.098, 9.41, 18.786], [0.441, 2.606, 20.02], [1.448, 9.504, 24.102], [4.253, 9.495, 24.051], [1.767, 4.248, 22.278], [9.547, 4.259, 22.091], [3.144, 9.538, 20.424], [3.149, 2.577, 20.346], [1.449, 5.998, 24.096], [7.022, 0.749, 22.29], [5.548, 0.746, 23.678], [6.694, 9.5, 24.107], [-0.417, 4.465, 19.981], [9.553, 0.75, 22.094], [5.471, 0.404, 15.092], [9.499, 2.511, 24.045], [1.772, 0.748, 22.286], [4.036, 2.01, 13.708], [4.303, 7.74, 22.093], [7.025, 7.753, 22.297], [1.927, 9.627, 18.792], [6.55, 2.87, 14.076], [9.092, 10.122, 18.418], [4.296, 4.245, 22.085], [1.442, 2.502, 24.096], [0.843, 0.788, 18.486], [4.571, 0.751, 19.956], [8.284, 9.456, 20.525], [1.934, 2.552, 18.527], [9.555, 7.764, 22.102], [4.518, 4.294, 15.023], [7.019, 4.254, 22.284], [2.887, 5.997, 22.568], [6.69, 2.5, 24.096], [8.137, 6.003, 22.581], [0.299, 4.252, 23.674], [4.467, 7.788, 19.985], [4.302, 0.742, 22.09], [0.531, 9.532, 20.327], [4.252, 5.991, 24.046], [7.015, 6.168, 18.883], [8.375, 7.677, 18.467], [-0.762, 7.979, 19.975], [7.108, 1.064, 15.879], [4.248, 2.498, 24.043], [1.326, 4.541, 18.801], [3.213, 5.904, 20.44], [0.305, 7.753, 23.684], [0.299, 0.752, 23.679], [5.623, 9.521, 20.235], [2.888, 9.499, 22.573], [6.695, 5.996, 24.105], [8.132, 2.504, 22.571], [8.447, 2.309, 20.293], [9.504, 9.511, 24.065], [2.883, 2.499, 22.567], [2.889, 7.71, 18.575], [5.829, 7.811, 18.444], [5.681, 2.388, 20.23], [7.157, 2.507, 18.737], [6.276, 0.693, 18.366], [5.545, 4.247, 23.673], [-0.596, 0.769, 19.944], [8.141, 9.503, 22.585], [1.773, 7.751, 22.289], [4.617, 4.188, 20.02], [0.441, 6.378, 20.124], [5.621, 6.122, 20.316], [7.622, 5.749, 14.166], [6.382, 4.279, 18.975], [8.89, 8.822, 13.779], [0.646, 2.942, 16.913], [9.073, 4.258, 18.168], [8.47, 7.8, 10.676], [9.453, 8.883, 16.817], [5.188, 4.193, 16.703], [2.396, 0.056, 12.873], [8.016, 3.894, 13.82], [8.654, 1.939, 17.234], [3.031, 10.108, 15.39], [3.293, 0.72, 18.404], [1.984, 6.191, 19.098], [3.908, 0.154, 14.066], [6.577, 5.616, 16.885], [8.121, 5.734, 15.954], [9.194, 7.208, 16.019], [8.462, 0.928, 14.434], [8.457, 5.939, 20.388], [3.892, 3.978, 18.075], [8.118, 7.274, 13.343], [6.9, 7.87, 12.059]]}, "run_times": ["melt and quench of 2 cells with the learned potential PET-MAD, 64 runs (167 atoms): 2,276 to 6,122 s each on 4 vCPUs (AMD EPYC, Intel Xeon).", "r²SCAN relaxation, 128 runs (167 atoms): 87 to 890 s each on 16 vCPUs (AMD EPYC, Intel Xeon).", "HSE06 single point, 4 runs (167 atoms): 673 to 1,024 s each on 16 vCPUs (AMD EPYC, Intel Xeon)."]}